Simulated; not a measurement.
{"formula": "SmScSe3", "space_group": "Cmcm", "property": "effective masses", "method": {"name": "r²SCAN without spin–orbit coupling or phonons, as the bare bands' conductivity masses, averaged over each edge's carriers at 300 K", "program": "Our DFT code and BoltzTraP2 26.3.1"}, "notes": ["A carrier's mass is the harmonic mean over directions.", "The distance to the next band is the least at one k-point, among the states within 0.1 eV of the edge.", "Real 4f levels, which are left out, can lie within the gap, and then take the place of a band edge.", "Coordinates of k are in the reciprocal axes of the conventional cell.", "The remaining notes are on the crystal's structure and ground state.", "Sm is calculated as trivalent, with its 4f electrons held in the core, so their moment and levels are left out. Its PAW file is pslibrary's, regenerated with an added f projector that was set by agreement with VASP.", "Sm's empty 4f level may really lie below the conduction band, and narrow the gap."], "caution": "Some of these results are doubtful; see the notes after them.", "values": {"electron_mass_mₑ": 0.59, "electron_masses_by_direction_mₑ": {"along a": 0.41, "along c": 0.71, "along b": 0.82}, "electron_density_of_states_mass_mₑ": 0.63, "effective_density_of_conduction_states_at_300_K_per_cm3": 1.3e+19, "conduction_bottom_at": "zone-boundary point k = (0, 1, 0)", "distance_to_the_next_conduction_band_eV": 0.59, "hole_mass_mₑ": 0.53, "hole_masses_by_direction_mₑ": {"along c": 0.29, "along b": 0.94, "along a": 0.96}, "hole_density_of_states_mass_mₑ": 0.59, "effective_density_of_valence_states_at_300_K_per_cm3": 1.2e+19, "valence_top_at": "Γ", "distance_to_the_next_valence_band_eV": 0.22}, "structure": {"cell": {"a": 3.926, "b": 12.732, "c": 9.691}, "sites": [["Sm", "4c", 0, 0.2527, 0.25], ["Sc", "4a", 0, 0, 0], ["Se", "4c", 0, 0.9184, 0.25], ["Se", "8f", 0, 0.3586, 0.5599]], "relaxed_in": "r²SCAN", "starting_structure": "a calculated one, made by putting other elements into a structure from the Materials Project or the Crystallography Open Database and relaxing it with the learned potential PET-OMat"}, "ground_state": {"method": "r²SCAN", "program": "our DFT code", "energy_above_hull_meV_per_atom": 0, "magnetic_order_without_4f_moments": "none"}, "notes_on_the_results": {"notes": ["The gap of these bands, 0.47 eV, is well under HSE06's, 0.86, so a light band's mass is probably too light.", "The remaining notes are on the crystal's structure and ground state.", "In r²SCAN, a gap as narrow as this crystal's is often half the real one, or less."], "on_the_method": {"known_error": "These bands' gap is far from HSE06's, which our tests don't cover, and a light band's mass can then be off by a factor of two or more."}}, "run_times": {"this_property": ["Our DFT code, r²SCAN single point with band energies (10 atoms, 96 k-points, bands at 66 k-points): 1.8 min on 4 vCPUs (Intel Xeon).", "Our DFT code, r²SCAN single point with band energies, 5 runs (10 atoms, 96 k-points): from 11 s (bands at 89 k-points) to 31 s (bands at 154 k-points) on 16 vCPUs (Intel Xeon), summing to 97 s.", "BoltzTraP2, band interpolation and Boltzmann transport (10 atoms, 5 bands, 493 irreducible k-points): 26 s on 4 vCPUs (AMD EPYC).", "Together these used 35 vCPU-minutes."]}}